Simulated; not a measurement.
{"material": "amorphous Ge₄₂S₃₅Se₂₃", "nominal_atomic_percent": {"Ge": 42.0, "S": 35.0, "Se": 23.0}, "how_its_cells_were_made": "A learned potential (a NEP) cooled 6 melts of about 100 atoms (starting temperature 1200 K) at 0.7 K/ps, under 0.3 GPa, and another, PET-MAD, annealed them. VASP, in r²SCAN+rVV10 without spin, then relaxed each glass's atoms and volume at 0 K. The melts were cooled under a load, which was chosen to bring six trial glasses near their measured densities. So fast a quench leaves more disorder than a real glass has, and the composition may really crystallise or unmix.", "cell": "Number 2 of 6. One cell's values scatter about the glass's.", "atoms_in_the_cell": {"Ge": 42, "S": 35, "Se": 23}, "structure": {"method": "A learned potential's quench, last relaxed in r²SCAN+rVV10 by our DFT code.", "cubic_cell_side_angstrom": 13.647, "positions_angstrom": {"Ge": [[6.32, 5.39, 4.23], [2.8, 1.35, 10.47], [5.97, 10.44, 4.62], [10.07, 3.93, 10.55], [12.02, 4.18, 7.06], [3.33, 7.42, 0.27], [0.58, 6.82, 8.61], [11.11, 10.64, 0.66], [11.17, 12.29, 11.21], [2.47, 5.37, 10.63], [9.55, 2.07, 0.15], [5.92, 3.24, 10.81], [11.34, 0.93, 7.24], [11.67, 3.2, 2.87], [13.28, 3.17, 11.91], [0.71, 5.32, 1.23], [2.92, 0.12, 3.05], [11.9, 8.06, 5.95], [8.89, 6.99, 7.11], [0.45, 8.68, 1.54], [2.08, 3.63, 6.49], [11.66, 1.51, 12.68], [2.6, 10.47, 3.77], [6.02, 0.69, 4.31], [10.79, 6.71, 0.96], [4.14, 5.4, 6.92], [9.4, 9.99, 9.26], [2.54, 12.07, 9.15], [6.33, 5.68, 8.18], [3.11, 13.5, 12.65], [8.27, 12.53, 6.92], [12.38, 0.12, 9.42], [8.5, 8.91, 12.92], [2.15, 9.55, 10.92], [5.38, 8.03, 11.4], [6.48, 0.66, 12.2], [6.42, 10.68, 1.46], [12.85, 10.37, 8.03], [8.6, 1.98, 5.72], [8.82, 5.93, 3.97], [4.16, 3.41, 3.31], [13.51, 12.05, 2.46]], "S": [[11.31, 12.01, 2.51], [6.0, 8.94, 3.02], [0.79, 7.36, 13.41], [12.64, 13.18, 12.86], [6.64, 7.79, 13.38], [0.6, 11.23, 4.4], [4.28, 1.56, 1.99], [5.06, 6.86, 5.35], [8.25, 10.4, 11.33], [9.05, 12.38, 8.98], [9.73, 2.37, 7.72], [3.73, 9.41, 12.66], [1.71, 12.02, 11.25], [7.01, 1.43, 10.15], [7.2, 7.78, 8.34], [11.99, 4.82, 0.91], [12.27, 4.87, 11.0], [8.87, 9.98, 1.23], [10.89, 7.1, 7.98], [5.14, 12.56, 12.03], [8.78, 6.31, 1.78], [6.89, 12.11, 3.47], [3.53, 0.3, 8.61], [5.57, 3.42, 5.13], [3.91, 10.41, 5.55], [0.52, 10.74, 0.7], [3.48, 11.75, 2.16], [8.93, 3.85, 12.67], [4.13, 6.03, 12.13], [0.43, 8.72, 7.13], [8.06, 4.91, 6.9], [10.64, 1.55, 10.65], [0.47, 5.4, 6.63], [8.99, 7.9, 5.04], [6.81, 0.57, 6.74]], "Se": [[10.04, 13.41, 5.48], [6.98, 5.28, 10.44], [9.37, 2.49, 2.45], [2.0, 3.91, 4.0], [0.71, 0.6, 2.3], [5.34, 2.62, 12.98], [11.18, 10.44, 6.43], [12.01, 10.01, 10.24], [7.23, 10.43, 6.66], [0.55, 12.35, 7.77], [11.84, 8.41, 2.35], [0.44, 2.01, 9.82], [10.9, 4.86, 4.6], [3.84, 3.42, 9.57], [8.3, 0.01, 13.54], [3.12, 6.94, 8.65], [1.54, 3.6, 13.26], [3.79, 10.17, 9.07], [3.66, 0.36, 5.24], [10.41, 7.54, 12.42], [12.95, 2.12, 5.94], [2.12, 8.21, 3.16], [5.37, 5.0, 2.05]]}}, "density": {"method": "The volume that VASP's r²SCAN+rVV10 gave after the learned potential's quench.", "known_error": "It was about 4% under the measured density in 32 chalcogenide glasses and films.", "g_per_cm3": 3.91}, "thermal_conductivity": {"method": "Calculated by the harmonic theory of Allen and Feldman, in r²SCAN+rVV10 without spin, by our plane-wave PAW DFT code. That relaxed the cell's atoms again at its volume, to 0.003 eV/Å, and found its force constants by perturbation theory, at 300 eV and Γ. They were interpolated to 4×4×4 wavevectors, with the long-ranged forces of the Born charges. A mode's diffusivity sums its couplings to the others by the heat flux, and we gave that sum's delta function a Gaussian's standard deviation of 0.51 meV, which is four spacings of the lower half of the modes. The modes have Bose–Einstein statistics, and the structure is frozen at every temperature. Anharmonicity, the long free paths of sound waves, any electrons' heat and a film's interfaces are left out.", "known_error": "It usually reads low, and it failed its check on changes. For about 35 chalcogenide glasses and films at room temperature, it gave a median of about 0.75 of the measured value, and 0.6 to 1.15 for eight in ten. Most bulk selenides read about 0.7, as did Ge₂Sb₂Te₅, the best-measured film, while one laboratory's films and two Te-rich glasses mostly read high. It followed the changes among bulk Ge–Ga–Se glasses, but among like tellurides it did worse than assuming none. Other temperatures are unchecked, and many such glasses soften or crystallise below 600 K.", "at_300_k_w_per_m_k": 0.212, "along_x_y_and_z_at_300_k_w_per_m_k": [0.255, 0.212, 0.17], "by_temperature_w_per_m_k": {"100 K": 0.178, "150 K": 0.196, "200 K": 0.205, "250 K": 0.209, "300 K": 0.212, "400 K": 0.215, "500 K": 0.217, "600 K": 0.217}}, "dielectric_response": {"method": "Perturbation theory in r²SCAN+rVV10 by our DFT code, on one shifted k-point, with the ions' part from the harmonic modes at Γ. One soft mode can dominate that part in a cell.", "known_error": "These weren't checked against measurements, and defect levels in a quenched cell's gap can inflate them. In 99 chalcogenide cells the electronic constant was a median 6% above that of a method in VASP, and the static one 9%.", "electronic_dielectric_constant": 7.58, "static_dielectric_constant": 14.3, "mean_born_charges_e": {"Ge": 2.4, "S": -1.85, "Se": -1.57}}, "run_times": ["r²SCAN+rVV10 relaxation, perturbation theory with a field and Allen–Feldman sums in our DFT code (100 atoms): 705 s on 16 vCPUs (AMD EPYC)."]}